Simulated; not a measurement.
{"formula": "Ca3Al3NbSi2O14", "space_group": "P321", "property": "barrier to an ion's migration", "of": {"ion": "Ca", "charge": 2, "mechanism": "interstitial", "path": "the easiest"}, "method": {"name": "HSE06 in a supercell, on paths from nudged elastic bands in the learned potential PET-MAD", "program": "The DFT code, with UPET 0.3.1 and ASE 3.30 for the paths", "known_error": "In our tests on 21 barriers of charged defects in insulators, nearly all of them vacancies, HSE06 missed the measured one by 0.16 eV on average and was too low in 17, where r²SCAN missed by 0.13 eV."}, "notes": ["The barrier is the least energy, above the lowest form of one isolated interstitial, at which the hops that were found join into an endless path. The energy to make the interstitial, its binding to other defects, and zero-point motion are left out.", "The potential's own figures and the hops' lengths come from structures that the learned potential PET-MAD relaxed and DFT didn't. The potential was trained on r²SCAN, and has no notion of charge.", "HSE06 samples the supercell's whole zone with one special k-point.", "Within one search, any second potential only recalculates the energies, with no atom moved, and its figures aren't given here.", "The search follows a limited number of forms and hops, and can miss a lower path.", "Fixed settings of the search for hops, unless a run says otherwise: BFGS relaxes the defect's forms to 0.015 eV/Å or for 150 steps, whichever comes first. Each hop is first relaxed halfway along, in up to 5 of the roomiest ways past the atoms in between. Only hops that may bear on a barrier, and a few more, get a band, by one of those ways. Another way gets one only if its middle lies below that band's top, so a lower way can be missed. A band starts with 5 to 9 images between its ends, and has springs of 1 eV/Å² and the improved tangent. FIRE moves it to 0.3 eV/Å or for 25 steps, and then, with its top image climbing and looser limits for the others, to 0.04 eV/Å or for 80 steps. A band that passes a resting place is split there. A top image that hasn't settled is then moved on its own, by BFGS. A hop is given up if its ends relax to other places, if over 0.12 eV/Å is left on its top image, or if an atom jumps over 2.2 Å between images. In a larger cell BFGS relaxes each form and saddle to 0.01 eV/Å or for 110 steps, with a saddle kept from moving along its unstable mode, or along its band if none is found. It counts as lost there if its fastest atom's distance to one of its 4 nearest neighbours changes by over 0.3 Å. Any band still running 120 minutes into the search is stopped, and so is any relaxation at 180 minutes.", "Fixed settings of the denser bands in PET-MAD: up to 12 hops that still have no saddle, and may decide the easiest path or the barrier that was asked for, get such bands from two starts, and keep the lower. Those have 7 to 35 images between their ends, whatever number the run has set, and springs of 5 eV/Å². FIRE moves them whole for up to 250 steps, and only then do their top images climb, by BFGS. They are given up 220 minutes into the search, and in this potential the search's other two limits on time are 180 minutes longer than usual.", "Fixed settings of DFT's correction of a hop: it takes up to 10 quasi-Newton steps, which start from the potential's force constants and move no atom over 0.2 Å. They end once the next is predicted to change the energy by under 0.02 eV, or 0.06 after the last that is allowed, and that change is added. A saddle whose first forces reach 0.15 eV/Å (rms) is also tested by a step off it, if any step is left. HSE06 takes its own such steps after the semilocal functional's, from that one's geometry and force constants wherever it has settled the cell.", "The remaining notes are on the crystal's structure and ground state.", "In a wide-gap oxide of Ti, V, Nb, Ta, Mo or W, the gap in r²SCAN is typically 0 to 15% below the measured edge of absorption, by our tests."], "caution": "Some of these results are doubtful; see the notes after them.", "structure": {"cell": {"a": 8.011, "c": 4.911}, "sites": [["Ca", "3e", 0.4232, 0, 0], ["Al", "3f", 0.7435, 0, 0.5], ["Nb", "1a", 0, 0, 0], ["Si", "2d", "1/3", "2/3", 0.4558], ["O", "2d", "1/3", "2/3", 0.7812], ["O", "6g", 0.0905, 0.2269, 0.7579], ["O", "6g", 0.155, 0.6835, 0.3197]], "relaxed_in": "r²SCAN", "starting_structure": "a calculated one from the Materials Cloud three-dimensional crystals database, as copied in the data set Massive Atomic Diversity"}, "values": {"barrier_eV": 0.4, "path_crosses_the_crystal": "along a, or along a like direction in a separate row", "hops_calculated_in_DFT": [{"between": "form A and form A", "atoms_move_by_Å": [2.41, 1.86], "saddle_above_the_lowest_form_eV": 0.4}, {"between": "form A and form A", "length_Å": 2.95, "direction": "in the ab plane", "saddle_above_the_lowest_form_eV": 0.58}, {"between": "form A and form A", "atoms_move_by_Å": [1.86, 1.86], "saddle_above_the_lowest_form_eV": 0.58}], "energy_above_the_lowest_form_eV": {"form B": 0.0, "form A": 0.09}, "neighbours_of_the_ion_that_moves_farthest": {"at_the_limiting_saddle": "4 O at 2.10 to 2.28 Å and 1 Al at 2.84 Å", "nearest_other_atom_there": "Ca at 2.65 Å", "nearest_O_there_had_they_not_moved": "1.67 to 2.36 Å", "nearest_O_when_it_is_on_its_lattice_site": "6 at 2.36 to 2.62 Å"}, "by_the_learned_potential_alone": {"barrier_without_size_correction_eV": null, "energies_along_the_limiting_hop_without_size_correction_eV": [0.0, 0.08, 0.21, 0.34, 0.37, 0.18, 0.04], "limiting_hop_bows_by_Å": 0.3}}, "ground_state": {"method": "r²SCAN", "program": "dft", "energy_above_hull_meV_per_atom": 17, "magnetic_order": "none"}, "notes_on_the_results": {"notes": ["The supercell has 69 atoms and repeats every 9.4 Å, with the crystal's lattice held. The interstitial is made by adding Ca²⁺, against a uniform background charge, so no polaron goes with it. The lattice is r²SCAN's, and HSE06's own could give another barrier. The potential has no notion of charge, so its own energies may be those of another charge.", "As the potential relaxes it in this supercell, without DFT, the interstitial can rest in several forms. Form A is at (0.23, 0.42, 0.02), with 4 O at 2.18 to 2.46 Å, 3 more O at 2.59 to 2.74 Å, 2 Si at 2.91 to 3.33 Å, 1 Nb at 3.02 Å, 2 Al at 3.03 to 3.08 Å and 2 Ca at 2.76 to 2.90 Å. Form B, which is 0.01 eV higher, is at (0.00, 0.37, 0.50), with 6 O at 2.11 to 2.39 Å, 2 Si at 2.65 Å, 3 Al at 2.88 to 3.00 Å and 2 Ca at 2.89 Å.", "The barrier isn't corrected for the strain between the defect and its periodic copies, which is often worth 0.1 eV. The potential's correction, from a cell of 276 atoms (14.7 Å), wasn't applied, since its energies shift there against each other by up to 0.29 eV, which is more than strain would explain, so the cell's size may matter more than usual. With the larger cell's energies, the potential's own barrier would go from 0.37 to 0.12 eV. No elastic band was run there, and its forms and saddles were only relaxed again, so one of them may have turned into another. By a sum over point charges, the charge's interaction with its copies makes the barrier too high by about 0.5 eV divided by the static permittivity, which wasn't calculated.", "For comparison, r²SCAN by the DFT code puts the limiting saddle 0.43 eV above the same form of the interstitial, in the same supercell, where HSE06 has 0.40.", "On the interstitial as r²SCAN had relaxed it, HSE06 found forces of 0.15 eV/Å (rms), and took 1 step, which moved atoms by up to 0.02 Å. On the saddle as r²SCAN had relaxed it, HSE06 found forces of 0.16 eV/Å (rms), and took 1 step, which moved atoms by up to 0.05 Å.", "Of 14 candidate hops, the potential has a finished band for 11. The search dropped 1 of the 14 beforehand, for lying over about 5 eV halfway or for sliding to another resting place. With no correction for the cell's size, it has the limiting hop's top at 0.37 eV. The lowest hops that this calculation left to the potential are one from form A to form A, of 2.67 Å, with its top at 0.72 eV; one from form A to form A, in which 2 atoms move together, by 2.41 and 1.86 Å, at 0.73 eV; one from form B to form B, in which 2 atoms move together, by 2.53 and 2.46 Å, at 0.83 eV. Those with no finished band include one from form B to form A, in which 2 atoms move, by 2.53 and 1.86 Å, whose roughly relaxed middle lies at 1.10 eV.", "HSE06's barrier was sought only for the easiest path. In the semilocal functional, the easiest path takes 0.43 eV, and joining hops into one network in all three directions takes 0.94 eV, by a calculation that rests partly on structures which only the potential relaxed.", "The potential's own barrier has no value, since the top of a hop that may decide the barrier changes from 0.37 to 0.12 eV between supercells of 69 and 276 atoms. Taken as they stand, its energies give 0.37 eV in this supercell."]}, "run_times": {"this_property": ["HSE06 single point, 14 runs: from 20 s (23 atoms, 16 k-points) to 35 s (70 atoms, 1 k-point, charged cell) on 16 vCPUs (AMD EPYC), summing to 6.8 min.", "r²SCAN single point, 14 runs: from 9 s (23 atoms, 16 k-points) to 21 s (70 atoms, 1 k-point, charged cell) on 4 vCPUs (AMD EPYC), summing to 3.3 min.", "The learned potential PET-MAD, relaxations and nudged elastic bands for an interstitial's hops, then single points of the smaller cell in PET-OMat (70 atoms, at least 11 paths, minima and saddles relaxed again with 277 atoms): 47 min on 16 vCPUs (AMD EPYC).", "The learned potential PET-MAD, finite-difference Hessian to precondition DFT's steps, 5 runs (70 atoms): 82 s to 1.8 min each on 4 vCPUs (AMD EPYC), summing to 8.0 min.", "Together these used 15 vCPU-hours."]}}